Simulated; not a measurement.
{"formula": "Na2GeSiS4", "space_group": "Pmn2_1", "property": "orbital make-up of the electronic states", "method": {"name": "r²SCAN, with Löwdin's projections of the states", "program": "our DFT code", "known_error": "In our tests on 61 crystals, our DFT code and VASP agreed within 0.05 eV on a centre and 1 point on a share nine times in ten, but another choice of orbitals often changes a share by 10 to 60% of itself, and typically moves a centre by 0.1 eV, or by 0.3 for an early metal's d and 0.7 for a metal's p."}, "notes": ["Our DFT code projects the states on free atoms' orbitals, made orthogonal by Löwdin's method, and our own script averages over energy, so counts and shares are approximate.", "A shell's centre is the mean energy of the middle 80% of its filled states, over all its element's atoms, and its marks are the means around their 10% and 90% points. Its count includes its share of the bonds, so a formally empty shell has one too.", "Energies are from the valence-band top, and states are counted down to −17 eV. A shell may have gaps between its marks, so its centre is a mean and needn't be a level. Weight in a distant band can pull a mark far out, and the centre too.", "The shares of the highest filled and the lowest empty state are means over any states that are degenerate with them. Those within 0.3 eV can differ, since a flatter band nearby can outweigh that state.", "The rest of the states lies in shells that aren't named, such as most elements' outer s, or in no orbital, as between the atoms. Most metals' empty p shells aren't projected on, so their neighbours' counts and shares take in part of that weight.", "The remaining notes are on the crystal's structure and ground state.", "The gap in r²SCAN is typically 20 to 30% too narrow, by our tests."], "structure": {"cell": {"a": 9.128, "b": 7.176, "c": 5.817}, "sites": [["Na", "4b", 0.2424, 0.1728, 0], ["Ge", "2a", 0, 0.7005, 0.0264], ["Si", "2a", 0, 0.3549, 0.5563], ["S", "2a", 0, 0.3899, 0.9265], ["S", "2a", 0, 0.6383, 0.4291], ["S", "4b", 0.1951, 0.2099, 0.4797]], "relaxed_in": "r²SCAN", "starting_structure": "a calculated one from the Alexandria database"}, "values": {"filled_shells": {"Ge 4s": {"electrons_per_atom": 1.8, "centre_eV": -6.35, "lower_mark_eV": -11.3, "upper_mark_eV": -0.8}, "Ge 4p": {"electrons_per_atom": 1.9, "centre_eV": null, "lower_mark_eV": null, "upper_mark_eV": -0.8}, "Si 3p": {"electrons_per_atom": 2.2, "centre_eV": null, "lower_mark_eV": null, "upper_mark_eV": -2.6}, "S 3p": {"electrons_per_atom": 4.8, "centre_eV": -2.3, "lower_mark_eV": -5.4, "upper_mark_eV": -0.7}}, "shares_within_0.3_eV_of_the_valence_band_top_percent": {"S 3p": 73, "Ge 4s": 12, "Ge 4p": 10, "Si 3p": 1, "the rest": 4}, "shares_within_0.3_eV_of_the_conduction_band_bottom_percent": {"Ge 4p": 48, "S 3p": 15, "Si 3p": 10, "Ge 4s": 1, "the rest": 26}, "shares_of_the_highest_filled_state_percent": {"S 3p": 72, "Ge 4s": 15, "Ge 4p": 10, "Si 3p": 1, "the rest": 3}, "shares_of_the_lowest_empty_state_percent": {"Ge 4p": 37, "S 3p": 20, "Si 3p": 11, "Ge 4s": 2, "the rest": 30}}, "ground_state": {"method": "r²SCAN", "program": "our DFT code", "energy_above_hull_meV_per_atom": 64, "magnetic_order": "none"}, "notes_on_the_results": {"notes": ["Part of Ge 4p lies far down, among the s bands, which pull its lower mark down to −11.5 eV, and can pull its centre too, which comes out at −3.64 eV, so neither is given as a value.", "Part of Si 3p lies far down, among the s bands, which pull its lower mark down to −12.7 eV, and can pull its centre too, which comes out at −6.70 eV, so neither is given as a value."]}, "run_times": {"this_property": ["Our DFT code, r²SCAN single point with density of states (16 atoms, 60 k-points, 480-point k-mesh for the density of states): 89 s on 16 vCPUs (Intel Xeon)."]}}